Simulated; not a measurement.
{"formula": "In2NpCl4F2", "space_group": "C2/m", "property": "magnetic ground state among collinear orders", "method": {"name": "r²SCAN+rVV10", "program": "dft", "known_error": "On compounds of Ce, Yb and the actinides in our tests, it told rightly whether a magnet has a net moment or is an antiferromagnet in 29 of 41, and gave moments to 30 of 43 that have no magnetic order."}, "notes": ["The moments are spins alone, and a site's is that within a sphere whose radius is about 0.4 of its atom's shortest bond.", "The values with spin–orbit coupling rest on a further run, with no atom moved and the spins started along c. All the others leave it out. A small change in an actinide's spin doesn't show that the coupling matters little.", "A partly filled 5f shell has several states in r²SCAN, and a calculation can end in one that is up to 0.1 eV per atom above the lowest, with another gap and another ranking of the magnetic orders.", "The moments on neptunium are the spins alone, without the orbital moment, which opposes the spin and is usually as large or larger. The real moments on neptunium, and their order, may be quite different, or they may vanish.", "r²SCAN puts the filled 5f levels of neptunium too high and the empty ones too low, so the real gap may be much wider than r²SCAN's, as it was by 1.5 to 2 eV in our tests of three dioxides."], "caution": "Some of these results are doubtful; see the notes after them.", "values": {"magnetic_order": "ferromagnetic", "kind_of_order_is_decided_in_this_method": false, "net_moment_μB_per_formula_unit": 3.0, "magnetisation_T": 0.15, "site_moments_μB": {"Np": 2.54}, "with_spin_orbit": {"sizes_of_spin_moments_μB": {"Np": 2.41}, "net_spin_moment_μB_per_formula_unit": 2.87}, "without_it_on_the_same_k_points": {"sizes_of_spin_moments_μB": {"Np": 2.54}, "net_spin_moment_μB_per_formula_unit": 3.0}, "list_of_orders": [{"order": "spins opposed in all of the Np–Np pairs at 5.53 Å and none at 6.71 Å", "energy_meV_per_magnetic_atom": 0.0}, {"order": "parallel spins", "energy_meV_per_magnetic_atom": 0}, {"order": "spins opposed in all of the Np–Np pairs at 5.53 Å and all at 6.71 Å", "energy_meV_per_magnetic_atom": 0.2}, {"order": "spins opposed in all of the Np–Np pairs at 5.53 Å and half at 6.71 Å", "energy_meV_per_magnetic_atom": 0.2}]}, "structure": {"cell": {"a": 11.181, "b": 7.422, "c": 5.526, "beta": 99.5}, "sites": [["In", "4i", 0.3187, 0, 0.6584], ["Np", "2a", 0, 0, 0], ["Cl", "8j", 0.1122, 0.2506, 0.7841], ["F", "4i", 0.1467, 0, 0.2954]], "relaxed_in": "r²SCAN+rVV10", "starting_structure": "a calculated one from the Alexandria database"}, "ground_state": {"method": "r²SCAN+rVV10", "program": "dft", "energy_above_hull_meV_per_atom": 157}, "notes_on_the_results": {"notes": ["By their coarse meshes of k-points, the list's energies can be several meV off.", "The lowest orders that were compared lie within 1 meV per magnetic atom of each other, so in this method the crystal would order only below about 10 K, if at all, unless other pairs of spins couple more strongly.", "The crystal's relaxation moved far from the starting structure.", "The magnetic order is undecided, since the lowest states are too close to rank with confidence. One of them has opposed spins and no net moment, and the values are for another.", "No state is clearly lower than this one, of those found from 11 collinear starts. The list's distances and energies, per Np, are from rougher runs with fewer k-points, on the structure relaxed from parallel spins. With the full k-points, and relaxed only where that promised a gain, the best other state lies 0.1 meV per Np lower. That is so slight that parallel spins are shown by convention. The gap depends on the order: in r²SCAN+rVV10 and on the same k-points, another state, with opposed spins and no net moment, has a gap that is 0.08 eV wider. The list leaves out further states, from +0.2 up."]}}